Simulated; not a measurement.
{"formula": "YSc6Se8", "space_group": "Fm-3m", "property": "plasma frequency and Fermi velocity", "method": {"name": "r²SCAN", "program": "The DFT code and BoltzTraP2 26.3.1", "known_error": "In our tests on 28 metals, its plasma frequencies missed the measured ones by 13% in the median and were mostly too high, most of all in the magnets Fe and FeSn, at 1.7 and 2.6 times the measured."}, "notes": ["BoltzTraP2 interpolated the bands from 8436 irreducible k-points. The sums over the Fermi surface are at 300 K, without spin–orbit coupling. The plasma frequency is Drude's, unscreened. All electrons are taken to have one mean free path λ, which isn't calculated. Correlations that make electrons heavier are left out."], "structure": {"cell": {"a": 10.938}, "sites": [["Y", "4a", 0, 0, 0], ["Sc", "24d", 0, 0.25, 0.25], ["Se", "8c", 0.25, 0.25, 0.25], ["Se", "24e", 0.259, 0, 0]], "relaxed_in": "r²SCAN", "starting_structure": "a calculated one from the Alexandria database"}, "values": {"plasma_frequency_eV": 4.11, "rms_fermi_velocity_1e5_m_per_s": 5.55, "resistivity_times_mean_free_path_1e-16_ohm_m2": 17.1}, "ground_state": {"method": "r²SCAN", "program": "dft", "energy_above_hull_meV_per_atom": 24, "magnetic_order": "none"}, "notes_on_the_results": {"notes": ["On their own k-mesh, these sums have 0.46 states per eV and atom at the Fermi level."]}, "run_times": {"this_property": ["r²SCAN single point with band energies, 2 runs (15 atoms, 5×5×5 k-mesh): 14 s (bands at 16 k-points) and 24 s (bands at 35 k-points) on 4 vCPUs (AMD EPYC).", "r²SCAN single point with band energies, 20 runs (15 atoms, 5×5×5 k-mesh): from 13 s (bands at 72 k-points) to 91 s (bands at 1,406 k-points) on 16 vCPUs (AMD EPYC), summing to 17 min.", "BoltzTraP2, band interpolation and Boltzmann transport, 7 runs (15 atoms, 8 bands): from 4 s (16 irreducible k-points) to 2.1 min (3,107 irreducible k-points) on 4 vCPUs (AMD EPYC), summing to 2.9 min.", "BoltzTraP2, band interpolation and Boltzmann transport (15 atoms, 8 bands, 8,436 irreducible k-points): 14 min on 32 vCPUs (AMD EPYC).", "Together these used 12 vCPU-hours."]}}